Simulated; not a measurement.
{"series": "Core levels of the products of the adsorption of the disubstituted silanes, SiH2X2, on bare Ir(111)", "what_changes": "the group X", "about": "These values are gathered from the members' own records, and the series may have further members that aren't given here. A pair of members is compared in the methods that have both. The methods disagree on it if two put it in opposite orders, each by more than any stated margin, and it's otherwise too close to tell if one is within that margin. Signs are counted likewise. A percentage is null where the mean size is within the margin. Agreement between methods doesn't show that they're right.", "quantities": [{"quantity": "Si 2p3/2 binding energy from the Fermi level, in eV", "methods_and_checks": ["Plane-wave PAW DFT in VASP 6.6.1, as the difference of total energies with and without a core hole, corrected on a surface for the hole's periodic images. Each functional takes the same structure, which r²SCAN+rVV10 in our DFT code relaxed, mostly from a learned potential's proposal. Each element's binding energies are tied to one measured line, so the functionals' agreement on their size shows little, and it's their changes between members that test them. The runs have a frozen core, and on our test molecules r²SCAN's 2p shifts of Al, Si, P and S were on average 6 to 7% larger than all-electron PySCF's, by up to 0.6 eV, and some metals' were off by as large a share or more. A small shift whose initial- and final-state parts nearly cancel can be off by a larger one. A member with unlike atoms of an element gives the sort that its note names. Unless the quantity names an element, that atom can be of another element from one member to the next, as the one that binds comes first. Outside metals each face has its own zero, its vacuum level, so a change of binding energy between faces includes that of their potentials, and spectra wouldn't show it as it stands. Members can differ in their site and coverage, and their own records have the known errors."], "members": [{"member": "SiH2Cl2", "note": "2p3/2 of Si in Cl2Si, bonded to 2 Cl, and to 3 Ir of the surface; its sort is unchecked against measurements", "r²SCAN": 100.67, "RPBE": 100.64, "PBEsol": 100.69}, {"member": "SiH2I2", "note": "2p3/2 of Si in SiH, bonded to H, and to 3 Ir of the surface; its sort is unchecked against measurements", "r²SCAN": 99.57, "RPBE": 99.61, "PBEsol": 99.7}, {"member": "SiH2(NMe2)2", "note": "2p3/2 of Si in C4H12N2Si, bonded to 2 N, and to 2 Ir of the surface; its sort is unchecked against measurements", "r²SCAN": 99.94, "RPBE": 99.97, "PBEsol": 100.0}, {"member": "SiH2(NEt2)2", "note": "2p3/2 of Si in C8H20N2Si, bonded to 2 N, and to 2 Ir of the surface; its sort is unchecked against measurements", "r²SCAN": 100.29, "RPBE": 100.3, "PBEsol": 100.31}, {"member": "SiH2(NHtBu)2", "note": "2p3/2 of Si in C8H20N2Si, bonded to 2 N, and to 2 Ir of the surface; its sort is unchecked against measurements", "r²SCAN": 99.91, "RPBE": 99.94, "PBEsol": 99.98}], "agreement": {"margin": 0.1, "all methods": {"on_each_member's_sign": {"agree": 5, "disagree": 0}, "on_each_pair's_order": {"agree": 9, "disagree": 0, "too_close_to_tell": 1}}, "RPBE against r²SCAN": {"on_each_member's_sign": {"agree": 5, "disagree": 0}, "on_each_pair's_order": {"agree": 9, "disagree": 0, "too_close_to_tell": 1}, "mean_difference": 0.016, "mean_absolute_difference_as_percent_of_the_mean_size": 0.0, "mean_absolute_difference_in_changes_between_members_as_percent_of_their_mean_size": 6.2}, "PBEsol against r²SCAN": {"on_each_member's_sign": {"agree": 5, "disagree": 0}, "on_each_pair's_order": {"agree": 9, "disagree": 0, "too_close_to_tell": 1}, "mean_difference": 0.06, "mean_absolute_difference_as_percent_of_the_mean_size": 0.1, "mean_absolute_difference_in_changes_between_members_as_percent_of_their_mean_size": 10.5}}}, {"quantity": "shift of the named atom's line from the free molecule's, in eV", "methods_and_checks": ["Plane-wave PAW DFT in VASP 6.6.1, as the difference of total energies with and without a core hole, corrected on a surface for the hole's periodic images. Each functional takes the same structure, which r²SCAN+rVV10 in our DFT code relaxed, mostly from a learned potential's proposal. Each element's binding energies are tied to one measured line, so the functionals' agreement on their size shows little, and it's their changes between members that test them. The runs have a frozen core, and on our test molecules r²SCAN's 2p shifts of Al, Si, P and S were on average 6 to 7% larger than all-electron PySCF's, by up to 0.6 eV, and some metals' were off by as large a share or more. A small shift whose initial- and final-state parts nearly cancel can be off by a larger one. A member with unlike atoms of an element gives the sort that its note names. Unless the quantity names an element, that atom can be of another element from one member to the next, as the one that binds comes first. Outside metals each face has its own zero, its vacuum level, so a change of binding energy between faces includes that of their potentials, and spectra wouldn't show it as it stands. Members can differ in their site and coverage, and their own records have the known errors."], "members": [{"member": "SiH2Cl2", "note": "2p3/2 of Si in Cl2Si, bonded to 2 Cl, and to 3 Ir of the surface; counted from free SiH2Cl2's Si bonded to 2 H and 2 Cl; its sort is unchecked against measurements", "r²SCAN": -2.61, "RPBE": -2.7, "PBEsol": -2.4}, {"member": "SiH2I2", "note": "2p3/2 of Si in SiH, bonded to H, and to 3 Ir of the surface; counted from free SiH2I2's Si bonded to 2 H and 2 I; its sort is unchecked against measurements", "r²SCAN": -2.9, "RPBE": -2.89, "PBEsol": -2.63}, {"member": "SiH2(NMe2)2", "note": "2p3/2 of Si in C4H12N2Si, bonded to 2 N, and to 2 Ir of the surface; counted from free SiH2(NMe2)2's Si bonded to 2 H and 2 N; its sort is unchecked against measurements", "r²SCAN": -0.84, "RPBE": -0.93, "PBEsol": -0.63}, {"member": "SiH2(NEt2)2", "note": "2p3/2 of Si in C8H20N2Si, bonded to 2 N, and to 2 Ir of the surface; counted from free SiH2(NEt2)2's Si bonded to 2 H and 2 N; its sort is unchecked against measurements", "r²SCAN": -0.27, "RPBE": -0.37, "PBEsol": -0.1}, {"member": "SiH2(NHtBu)2", "note": "2p3/2 of Si in C8H20N2Si, bonded to 2 N, and to 2 Ir of the surface; counted from free SiH2(NHtBu)2's Si bonded to 2 H and 2 N; its sort is unchecked against measurements", "r²SCAN": -0.8, "RPBE": -0.88, "PBEsol": -0.58}], "agreement": {"margin": 0.1, "all methods": {"on_each_member's_sign": {"agree": 4, "disagree": 0, "too_close_to_tell": 1}, "on_each_pair's_order": {"agree": 9, "disagree": 0, "too_close_to_tell": 1}}, "RPBE against r²SCAN": {"on_each_member's_sign": {"agree": 5, "disagree": 0}, "on_each_pair's_order": {"agree": 9, "disagree": 0, "too_close_to_tell": 1}, "mean_difference": -0.07, "mean_absolute_difference_as_percent_of_the_mean_size": 5.0, "mean_absolute_difference_in_changes_between_members_as_percent_of_their_mean_size": 3.3}, "PBEsol against r²SCAN": {"on_each_member's_sign": {"agree": 4, "disagree": 0, "too_close_to_tell": 1}, "on_each_pair's_order": {"agree": 9, "disagree": 0, "too_close_to_tell": 1}, "mean_difference": 0.216, "mean_absolute_difference_as_percent_of_the_mean_size": 14.6, "mean_absolute_difference_in_changes_between_members_as_percent_of_their_mean_size": 3.0}}}, {"quantity": "shift from the substrate's own line, of a surface atom that the species has changed, in eV", "methods_and_checks": ["Plane-wave PAW DFT in VASP 6.6.1, as the difference of total energies with and without a core hole, corrected on a surface for the hole's periodic images. Each functional takes the same structure, which r²SCAN+rVV10 in our DFT code relaxed, mostly from a learned potential's proposal. Each element's binding energies are tied to one measured line, so the functionals' agreement on their size shows little, and it's their changes between members that test them. The runs have a frozen core, and on our test molecules r²SCAN's 2p shifts of Al, Si, P and S were on average 6 to 7% larger than all-electron PySCF's, by up to 0.6 eV, and some metals' were off by as large a share or more. A small shift whose initial- and final-state parts nearly cancel can be off by a larger one. A member with unlike atoms of an element gives the sort that its note names. Unless the quantity names an element, that atom can be of another element from one member to the next, as the one that binds comes first. Outside metals each face has its own zero, its vacuum level, so a change of binding energy between faces includes that of their potentials, and spectra wouldn't show it as it stands. Members can differ in their site and coverage, and their own records have the known errors."], "members": [{"member": "SiH2Cl2", "note": "4f7/2 of surface Ir bonded to H and 9 Ir, and to Si of the species; its sort is unchecked against measurements", "r²SCAN": -0.19, "RPBE": -0.2, "PBEsol": -0.22}, {"member": "SiH2I2", "note": "4f7/2 of surface Ir bonded to 9 Ir, and to Si of the species; its sort is unchecked against measurements", "r²SCAN": -0.43, "RPBE": -0.43, "PBEsol": -0.42}, {"member": "SiH2(NMe2)2", "note": "4f7/2 of surface Ir bonded to 9 Ir, and to N of the species; its sort is unchecked against measurements", "r²SCAN": -0.12, "RPBE": -0.13, "PBEsol": -0.12}, {"member": "SiH2(NEt2)2", "note": "4f7/2 of surface Ir bonded to 9 Ir, and to N of the species; its sort is unchecked against measurements", "r²SCAN": -0.16, "RPBE": -0.17, "PBEsol": -0.17}, {"member": "SiH2(NHtBu)2", "note": "4f7/2 of surface Ir bonded to 9 Ir, and to N of the species; its sort is unchecked against measurements", "r²SCAN": -0.18, "RPBE": -0.18, "PBEsol": -0.18}], "agreement": {"margin": 0.1, "all methods": {"on_each_member's_sign": {"agree": 5, "disagree": 0}, "on_each_pair's_order": {"agree": 4, "disagree": 0, "too_close_to_tell": 6}}, "RPBE against r²SCAN": {"on_each_member's_sign": {"agree": 5, "disagree": 0}, "on_each_pair's_order": {"agree": 4, "disagree": 0, "too_close_to_tell": 6}, "mean_difference": -0.006, "mean_absolute_difference_as_percent_of_the_mean_size": 2.8, "mean_absolute_difference_in_changes_between_members_as_percent_of_their_mean_size": 4.6}, "PBEsol against r²SCAN": {"on_each_member's_sign": {"agree": 5, "disagree": 0}, "on_each_pair's_order": {"agree": 4, "disagree": 0, "too_close_to_tell": 6}, "mean_difference": -0.006, "mean_absolute_difference_as_percent_of_the_mean_size": 4.6, "mean_absolute_difference_in_changes_between_members_as_percent_of_their_mean_size": 13.8}}}, {"quantity": "N 1s binding energy from the Fermi level, in eV", "methods_and_checks": ["Plane-wave PAW DFT in VASP 6.6.1, as the difference of total energies with and without a core hole, corrected on a surface for the hole's periodic images. Each functional takes the same structure, which r²SCAN+rVV10 in our DFT code relaxed, mostly from a learned potential's proposal. Each element's binding energies are tied to one measured line, so the functionals' agreement on their size shows little, and it's their changes between members that test them. The runs have a frozen core, and on our test molecules r²SCAN's 2p shifts of Al, Si, P and S were on average 6 to 7% larger than all-electron PySCF's, by up to 0.6 eV, and some metals' were off by as large a share or more. A small shift whose initial- and final-state parts nearly cancel can be off by a larger one. A member with unlike atoms of an element gives the sort that its note names. Unless the quantity names an element, that atom can be of another element from one member to the next, as the one that binds comes first. Outside metals each face has its own zero, its vacuum level, so a change of binding energy between faces includes that of their potentials, and spectra wouldn't show it as it stands. Members can differ in their site and coverage, and their own records have the known errors."], "members": [{"member": "SiH2(NMe2)2", "note": "1s of N in C4H12N2Si, bonded to 2 C and Si, and to Ir of the surface; its sort is unchecked against measurements", "r²SCAN": 398.89, "RPBE": 398.95, "PBEsol": 399.08}, {"member": "SiH2(NEt2)2", "note": "1s of N in C8H20N2Si, bonded to 2 C and Si, and to Ir of the surface; its sort is unchecked against measurements", "r²SCAN": 398.77, "RPBE": 398.83, "PBEsol": 398.95}, {"member": "SiH2(NHtBu)2", "note": "1s of N in C8H20N2Si, bonded to H, C and Si, and to Ir of the surface; its sort is unchecked against measurements", "r²SCAN": 398.37, "RPBE": 398.43, "PBEsol": 398.52}], "agreement": {"margin": 0.1, "all methods": {"on_each_member's_sign": {"agree": 3, "disagree": 0}, "on_each_pair's_order": {"agree": 3, "disagree": 0}}, "RPBE against r²SCAN": {"on_each_member's_sign": {"agree": 3, "disagree": 0}, "on_each_pair's_order": {"agree": 3, "disagree": 0}, "mean_difference": 0.06, "mean_absolute_difference_as_percent_of_the_mean_size": 0.0, "mean_absolute_difference_in_changes_between_members_as_percent_of_their_mean_size": 0.0}, "PBEsol against r²SCAN": {"on_each_member's_sign": {"agree": 3, "disagree": 0}, "on_each_pair's_order": {"agree": 3, "disagree": 0}, "mean_difference": 0.173, "mean_absolute_difference_as_percent_of_the_mean_size": 0.0, "mean_absolute_difference_in_changes_between_members_as_percent_of_their_mean_size": 7.7}}}, {"quantity": "C 1s binding energy from the Fermi level, in eV", "methods_and_checks": ["Plane-wave PAW DFT in VASP 6.6.1, as the difference of total energies with and without a core hole, corrected on a surface for the hole's periodic images. Each functional takes the same structure, which r²SCAN+rVV10 in our DFT code relaxed, mostly from a learned potential's proposal. Each element's binding energies are tied to one measured line, so the functionals' agreement on their size shows little, and it's their changes between members that test them. The runs have a frozen core, and on our test molecules r²SCAN's 2p shifts of Al, Si, P and S were on average 6 to 7% larger than all-electron PySCF's, by up to 0.6 eV, and some metals' were off by as large a share or more. A small shift whose initial- and final-state parts nearly cancel can be off by a larger one. A member with unlike atoms of an element gives the sort that its note names. Unless the quantity names an element, that atom can be of another element from one member to the next, as the one that binds comes first. Outside metals each face has its own zero, its vacuum level, so a change of binding energy between faces includes that of their potentials, and spectra wouldn't show it as it stands. Members can differ in their site and coverage, and their own records have the known errors."], "members": [{"member": "SiH2(NMe2)2", "note": "1s of C in C4H12N2Si, bonded to 3 H and N; its own record has a doubt; its sort is unchecked against measurements. With a hole in every cell the work function is under 2 eV, so the species probably draws too many electrons.", "r²SCAN": 285.7, "RPBE": 285.73, "PBEsol": 285.64}, {"member": "SiH2(NEt2)2", "note": "1s of C in C8H20N2Si, bonded to 2 H, N and C; its own record has a doubt; its sort is unchecked against measurements", "r²SCAN": 285.82, "RPBE": 285.85, "PBEsol": 285.79}, {"member": "SiH2(NHtBu)2", "note": "1s of C in C8H20N2Si, bonded to N and 3 C; the mean of 1 at 285.70 and 1 at 285.72 in r²SCAN; its own record has a doubt; its sort is unchecked against measurements", "r²SCAN": 285.71, "RPBE": 285.75, "PBEsol": 285.78}], "agreement": {"margin": 0.1, "all methods": {"on_each_member's_sign": {"agree": 3, "disagree": 0}, "on_each_pair's_order": {"agree": 1, "disagree": 0, "too_close_to_tell": 2}}, "RPBE against r²SCAN": {"on_each_member's_sign": {"agree": 3, "disagree": 0}, "on_each_pair's_order": {"agree": 1, "disagree": 0, "too_close_to_tell": 2}, "mean_difference": 0.0333, "mean_absolute_difference_as_percent_of_the_mean_size": 0.0, "mean_absolute_difference_in_changes_between_members_as_percent_of_their_mean_size": null}, "PBEsol against r²SCAN": {"on_each_member's_sign": {"agree": 3, "disagree": 0}, "on_each_pair's_order": {"agree": 1, "disagree": 0, "too_close_to_tell": 2}, "mean_difference": -0.00667, "mean_absolute_difference_as_percent_of_the_mean_size": 0.0, "mean_absolute_difference_in_changes_between_members_as_percent_of_their_mean_size": null}}}]}